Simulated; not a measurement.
{"material": "NiSi on ZnSe(001)", "family": "semiconductors under one contact", "design": {"semiconductor": "ZnSe", "face": "(001)", "contact": "NiSi"}, "name": "NiSi on ZnSe(001)", "semiconductor": "ZnSe", "semiconductor_face": "(001)", "contact": "NiSi", "contact_structure": "MnP type", "contact_space_group": "Pnma", "spin": "none, so any magnetic order is left out", "terminating_element": null, "segregated_element": null, "method": "Periodic cells of alternating semiconductor and contact, each with two interfaces and its own orientation of the contact, which takes the strain. The learned potential PET-MAD chose each cell's endings and arrangement. Our DFT code then relaxed all but the semiconductor's middle in r²SCAN (PAW, 480 eV). A barrier joins r²SCAN's Fermi level to the bulk's HSE06 band edges through the electrostatic potential in that middle, with spin–orbit coupling in the valence edge. It and the interface energy are means of the cell's two interfaces. The interface energy is against the bulk semiconductor and the strained contact, whose strain energy is the learned potential's, at the chemical potentials given, which are in the middle of any range that is left free, and against the pure element for any added atoms. That with no reservoir has each cell at the potentials that favour it least, of those that the two crystals allow. A relaxation has settled once its forces are under 0.12 eV/Å and the next step promises under 0.03 eV, or once they are under 0.35 eV/Å and two steps have gained under 0.03 eV.", "check_against_measurements": {"summary": "The calculated electron barriers were compared with 84 published values, for cleanly laid metals and a few silicides on 16 semiconductors, and their difference between two semiconductors under one contact was 0.42 eV off (root mean square), or 0.38 eV without two partly finished cases. Diamond, SiC, GaN and ZnO were then set aside, as their barriers had been 0.6 to 1.2 eV off in separate checks of changing the contact, and on the other eleven it was 0.30 eV off, against 0.58 eV for predicting none, with barriers that were 0.16 eV too low on average, and nearly 0.4 eV on ZnS, ZnTe and CdTe. The difference between two contacts on one III–V crystal was worse than predicting none, and so was that between two nitrides or other such compounds on Si or Ge. On Ge, counting a later comparison, six of the seven contacts that were calculated under 0.35 eV measure 0.49 to 0.60. The ordered alloys, InAs, GaSb, AlSb, AlP, BP, BAs, BeTe, CdSe, the polar faces of CdS, compound contacts on any of these but Si and Ge, hole barriers, interface energies and the effect of changing the face are unchecked.", "properties": {"electron barrier": {"bar": "missed, with an error in a change of 0.42 eV, against a bar of 0.40 and 1.50 for predicting no change, once two partly finished cases are counted", "least_change_taken_as_resolved": "0.45 eV"}}, "failed": {"a barrier's change between two contacts on one III–V crystal": "an error in a change of 0.22 eV, against a bar of 0.40 and 0.17 for predicting no change", "a barrier's change between two nitrides or other such compounds on Si or Ge": "an error in a change of 0.36 eV, against a bar of 0.40 and 0.26 for predicting no change"}}, "notes": ["every interface is clean and at 0 K; the search lets the outer 3 to 4 Å of each crystal mix, which for a reactive metal can take up most or all of the contact, as that may be only 11 Å thick", "the search is short and can miss the lowest arrangement, and the barriers have no image lowering or band bending", "the k-mesh is shifted to leave out the zone's centre, so states at a band's very edge aren't sampled; a negative barrier means that the Fermi level lies in the band, and its size is rough", "VASP supplied the band edges' small steps from the k-mesh to the true extrema, and the spin–orbit shift"], "caution": "Some of these results are doubtful; see the notes after them.", "electron_barrier_eV": 0.68, "hole_barrier_eV": 1.61, "hse06_band_gap_eV": 2.29, "interface_energy_J_per_m2": 1.57, "interface_energy_with_no_reservoir_J_per_m2": 2.4, "values_are": "means over the cells", "cells_without_a_result": 0, "barrier_standard_error_eV": 0.08, "barrier_standard_error_is": "from the 0.14 eV by which such a contact's cells usually scatter", "chemical_potentials_against_the_elements_eV": {"Zn": -0.85, "Se": -0.85, "Ni": -0.48, "Si": -0.48}, "cells": [{"contact_face": "(100)", "contact_strains_percent": [1.8, 1.6], "area_angstrom2": 96.3, "formula": "Ni70Se54Si60Zn48", "electron_barrier_eV": 0.66, "hole_barrier_eV": 1.63, "interface_energy_J_per_m2": 1.59, "k_mesh": [6, 2, 1], "largest_force_eV_per_angstrom": 0.047, "relaxation_settled": true, "thickest_mixed_layer_angstrom": 0.0, "contact_atoms": 130, "contact_atoms_over_3.6_angstrom_from_the_semiconductors": 94, "structure_from_the_learned_potential": {"lattice_angstrom": [[4.007, 4.007, 0.0], [-12.022, 12.022, 0.0], [5.879, -2.11, 40.941]], "species": ["Ni", "Ni", "Ni", "Ni", "Ni", "Ni", "Ni", "Ni", "Ni", "Ni", "Si", "Si", "Si", "Si", "Si", "Si", "Si", "Si", "Si", "Si", "Ni", "Ni", "Ni", "Ni", "Ni", "Ni", "Ni", "Ni", "Ni", "Ni", "Se", "Se", "Se", "Se", "Se", "Se", "Zn", "Zn", "Zn", "Zn", "Zn", "Zn", "Se", "Se", "Se", "Se", "Se", "Se", "Zn", "Zn", "Zn", "Zn", "Zn", "Zn", "Se", "Se", "Se", "Se", "Se", "Se", "Zn", "Zn", "Zn", "Zn", "Zn", "Zn", "Se", "Se", "Se", "Se", "Se", "Se", "Zn", "Zn", "Zn", "Zn", "Zn", "Zn", "Se", "Se", "Se", "Se", "Se", "Se", "Zn", "Zn", "Zn", "Zn", "Zn", "Zn", "Se", "Se", "Se", "Se", "Se", "Se", "Zn", "Zn", "Zn", "Zn", "Zn", "Zn", "Se", "Se", "Se", "Se", "Se", "Se", "Zn", "Zn", "Zn", "Zn", "Zn", "Zn", "Se", "Se", "Se", "Se", "Se", "Se", "Zn", "Zn", "Zn", "Zn", "Zn", "Zn", "Se", "Se", "Se", "Se", "Se", "Se", "Ni", "Ni", "Ni", "Ni", "Ni", "Ni", "Ni", "Ni", "Ni", "Ni", "Si", "Si", "Si", "Si", "Si", "Si", "Si", "Si", "Si", "Si", "Ni", "Ni", "Ni", "Ni", "Ni", "Ni", "Ni", "Ni", "Ni", "Ni", "Si", "Si", "Si", "Si", "Si", "Si", "Si", "Si", "Si", "Si", "Ni", "Ni", "Ni", "Ni", "Ni", "Ni", "Ni", "Ni", "Ni", "Ni", "Si", "Si", "Si", "Si", "Si", "Si", "Si", "Si", "Si", "Si", "Ni", "Ni", "Ni", "Ni", "Ni", "Ni", "Ni", "Ni", "Ni", "Ni", "Si", "Si", "Si", "Si", "Si", "Si", "Si", "Si", "Si", "Si", "Ni", "Ni", "Ni", "Ni", "Ni", "Ni", "Ni", "Ni", "Ni", "Ni", "Si", "Si", "Si", "Si", "Si", "Si", "Si", "Si", "Si", "Si"], "cartesian_positions_angstrom": [[-4.801, 5.319, -15.535], [-2.325, 2.841, -15.535], [-9.502, 10.126, -15.486], [0.049, 0.572, -15.432], [-7.17, 7.703, -15.411], [-1.968, 5.618, -15.448], [-9.183, 12.915, -15.421], [-6.802, 10.475, -15.375], [-4.393, 8.07, -15.352], [0.39, 3.277, -15.361], [-0.455, 7.236, -14.626], [-7.574, 14.502, -14.594], [-5.29, 12.068, -14.431], [2.028, 4.764, -14.351], [-2.824, 9.648, -14.277], [-3.561, 6.366, -13.939], [-5.972, 8.855, -13.836], [-8.438, 11.264, -13.825], [-1.366, 3.962, -13.849], [1.244, 1.718, -13.818], [1.079, 6.471, -13.166], [-1.009, 8.796, -13.103], [-8.667, 13.341, -13.057], [-6.039, 13.78, -13.005], [-1.5, 6.06, -13.009], [-3.621, 11.55, -12.959], [3.875, 4.019, -12.945], [-6.415, 10.922, -12.866], [-3.935, 8.264, -12.844], [0.66, 3.767, -12.826], [-7.96, 9.612, -11.52], [0.047, 1.922, -11.389], [-4.206, 6.228, -11.371], [-4.12, 10.003, -11.283], [0.086, 5.635, -11.278], [-7.926, 14.366, -11.197], [-2.12, 5.99, -10.051], [-9.852, 10.018, -9.921], [-10.028, 13.997, -9.907], [-1.903, 2.037, -9.884], [-6.084, 10.005, -9.853], [-2.134, 10.067, -9.848], [-2.007, 7.978, -8.579], [-6.029, 12.033, -8.511], [-2.024, 4.044, -8.544], [-9.95, 12.012, -8.5], [2.018, 4.007, -8.507], [-6.04, 8.028, -8.434], [-0.022, 8.002, -7.109], [-0.001, 4.028, -7.099], [-11.998, 12.02, -7.096], [-3.98, 7.996, -7.086], [-4.041, 12.01, -7.042], [-7.996, 12.044, -7.039], [-8.019, 10.023, -5.664], [-8.009, 14.047, -5.662], [-4.008, 5.992, -5.688], [-4.007, 9.996, -5.67], [0.001, 2.013, -5.698], [-0.003, 6.016, -5.683], [-2.004, 10.018, -4.25], [-6.011, 10.018, -4.25], [2.004, 6.011, -4.25], [-2.004, 6.011, -4.25], [-6.011, 14.025, -4.25], [2.004, 2.004, -4.25], [-6.011, 8.014, -2.834], [-6.011, 12.022, -2.834], [-2.004, 4.007, -2.834], [-2.004, 8.014, -2.834], [-10.018, 12.022, -2.834], [2.004, 4.007, -2.834], [0.0, 8.014, -1.417], [-4.007, 8.014, -1.417], [4.007, 4.007, -1.417], [0.0, 4.007, -1.417], [-4.007, 12.022, -1.417], [-8.014, 12.022, -1.417], [-4.007, 6.011, 0.0], [-4.007, 10.018, 0.0], [0.0, 2.004, 0.0], [0.0, 6.011, 0.0], [-8.014, 10.018, 0.0], [-8.014, 14.025, 0.0], [2.004, 6.011, 1.417], [-2.004, 6.011, 1.417], [-6.011, 14.025, 1.417], [2.004, 2.004, 1.417], [-2.004, 10.018, 1.417], [-6.011, 10.018, 1.417], [-2.004, 4.007, 2.834], [-2.004, 8.014, 2.834], [-10.018, 12.022, 2.834], [2.004, 4.007, 2.834], [-6.011, 8.014, 2.834], [-6.011, 12.022, 2.834], [4.007, 4.007, 4.25], [0.0, 4.007, 4.25], [-4.007, 12.022, 4.25], [-8.014, 12.022, 4.25], [0.0, 8.014, 4.25], [-4.007, 8.014, 4.25], [-0.025, 1.998, 5.663], [-0.01, 6.009, 5.699], [-7.996, 10.018, 5.67], [-8.022, 14.03, 5.664], [-4.013, 6.014, 5.683], [-3.991, 10.019, 5.687], [-10.043, 14.009, 7.038], [-10.009, 10.055, 7.042], [-5.996, 9.993, 7.084], [2.003, 5.991, 7.098], [-6.0, 6.034, 7.106], [-2.025, 6.013, 7.1], [-6.03, 12.052, 8.433], [-2.004, 3.995, 8.514], [2.006, 3.942, 8.501], [-10.031, 12.042, 8.51], [-2.044, 8.037, 8.543], [-5.979, 8.019, 8.576], [-8.069, 8.145, 9.844], [-8.003, 12.094, 9.858], [-0.038, 7.927, 9.886], [0.025, 4.019, 9.916], [-8.021, 15.863, 9.911], [-3.993, 8.137, 10.048], [-0.338, 1.909, 11.204], [-3.637, 5.938, 11.277], [-8.002, 10.124, 11.28], [-4.226, 10.219, 11.375], [0.08, 5.972, 11.389], [-7.61, 13.98, 11.513], [-1.767, 5.372, 12.825], [-6.267, 9.962, 12.848], [-8.923, 12.453, 12.868], [-2.018, 2.153, 12.947], [-9.553, 9.652, 12.961], [-4.062, 7.533, 13.011], [-11.786, 12.072, 13.006], [0.678, 2.683, 13.057], [-6.799, 7.043, 13.104], [-4.472, 4.951, 13.17], [0.28, 4.79, 13.821], [-1.964, 7.394, 13.854], [-9.268, 14.472, 13.829], [-6.857, 12.0, 13.838], [-4.368, 9.592, 13.943], [-7.65, 8.856, 14.285], [-2.764, 4.003, 14.355], [-10.07, 11.322, 14.434], [-0.481, 1.587, 14.598], [-5.238, 6.488, 14.627], [-1.276, 5.641, 15.364], [-6.071, 10.425, 15.354], [-8.475, 12.832, 15.377], [1.107, 3.193, 15.423], [-3.618, 7.999, 15.45], [-5.708, 13.204, 15.411], [1.425, 5.985, 15.434], [-8.127, 15.537, 15.487], [-0.844, 8.36, 15.536], [-3.322, 10.834, 15.535], [-0.997, 3.535, 16.34], [-3.335, 5.905, 16.376], [-5.752, 8.355, 16.379], [-8.166, 10.725, 16.294], [-10.568, 13.115, 16.361], [2.236, 4.323, 17.022], [-0.167, 6.7, 17.057], [-2.529, 9.145, 17.06], [-4.989, 11.55, 17.018], [-7.36, 13.916, 17.028], [0.672, 2.755, 17.906], [-1.716, 5.148, 17.924], [-4.106, 7.572, 17.928], [-6.534, 9.984, 17.892], [-8.921, 12.359, 17.901], [-2.074, 2.403, 17.986], [-4.454, 4.8, 18.02], [-6.888, 7.231, 18.005], [-9.272, 9.631, 17.961], [-11.696, 12.01, 17.991], [0.382, 4.849, 18.874], [-2.021, 7.254, 18.887], [-4.432, 9.668, 18.866], [-6.826, 12.073, 18.857], [-9.25, 14.461, 18.86], [-0.428, 1.642, 19.552], [-2.82, 4.045, 19.576], [-5.229, 6.46, 19.558], [-7.632, 8.873, 19.552], [-10.043, 11.261, 19.545], [1.133, 3.206, 20.43], [-1.262, 5.609, 20.445], [-3.664, 8.023, 20.44], [-6.064, 10.426, 20.423], [-8.479, 12.823, 20.418], [1.484, 5.956, 20.52], [-0.913, 8.371, 20.525], [-3.319, 10.78, 20.513], [-5.721, 13.174, 20.498], [-8.135, 15.577, 20.503], [-0.97, 3.512, 21.394], [-3.358, 5.923, 21.4], [-5.762, 8.331, 21.394], [-8.164, 10.722, 21.369], [-10.578, 13.131, 21.388], [2.242, 4.32, 22.079], [-0.163, 6.715, 22.088], [-2.552, 9.138, 22.084], [-4.961, 11.528, 22.071], [-7.365, 13.93, 22.058], [0.671, 2.767, 22.939], [-1.728, 5.151, 22.984], [-4.107, 7.575, 22.953], [-6.522, 9.975, 22.959], [-8.918, 12.355, 22.924], [-2.082, 2.415, 23.051], [-4.457, 4.802, 23.043], [-6.874, 7.231, 23.038], [-9.267, 9.618, 23.021], [-11.692, 12.008, 23.015], [0.36, 4.877, 23.926], [-2.006, 7.247, 23.916], [-4.434, 9.674, 23.923], [-6.811, 12.076, 23.887], [-9.257, 14.438, 23.883], [-0.454, 1.631, 24.565], [-2.823, 4.045, 24.652], [-5.212, 6.449, 24.585], [-7.654, 8.897, 24.606], [-10.024, 11.238, 24.57]]}, "structure_relaxed_in_r2scan": {"lattice_angstrom": [[4.007, 4.007, 0.0], [-12.022, 12.022, 0.0], [5.863, -2.101, 40.93]], "species": ["Ni", "Ni", "Ni", "Ni", "Ni", "Ni", "Ni", "Ni", "Ni", "Ni", "Si", "Si", "Si", "Si", "Si", "Si", "Si", "Si", "Si", "Si", "Ni", "Ni", "Ni", "Ni", "Ni", "Ni", "Ni", "Ni", "Ni", "Ni", "Se", "Se", "Se", "Se", "Se", "Se", "Zn", "Zn", "Zn", "Zn", "Zn", "Zn", "Se", "Se", "Se", "Se", "Se", "Se", "Zn", "Zn", "Zn", "Zn", "Zn", "Zn", "Se", "Se", "Se", "Se", "Se", "Se", "Zn", "Zn", "Zn", "Zn", "Zn", "Zn", "Se", "Se", "Se", "Se", "Se", "Se", "Zn", "Zn", "Zn", "Zn", "Zn", "Zn", "Se", "Se", "Se", "Se", "Se", "Se", "Zn", "Zn", "Zn", "Zn", "Zn", "Zn", "Se", "Se", "Se", "Se", "Se", "Se", "Zn", "Zn", "Zn", "Zn", "Zn", "Zn", "Se", "Se", "Se", "Se", "Se", "Se", "Zn", "Zn", "Zn", "Zn", "Zn", "Zn", "Se", "Se", "Se", "Se", "Se", "Se", "Zn", "Zn", "Zn", "Zn", "Zn", "Zn", "Se", "Se", "Se", "Se", "Se", "Se", "Ni", "Ni", "Ni", "Ni", "Ni", "Ni", "Ni", "Ni", "Ni", "Ni", "Si", "Si", "Si", "Si", "Si", "Si", "Si", "Si", "Si", "Si", "Ni", "Ni", "Ni", "Ni", "Ni", "Ni", "Ni", "Ni", "Ni", "Ni", "Si", "Si", "Si", "Si", "Si", "Si", "Si", "Si", "Si", "Si", "Ni", "Ni", "Ni", "Ni", "Ni", "Ni", "Ni", "Ni", "Ni", "Ni", "Si", "Si", "Si", "Si", "Si", "Si", "Si", "Si", "Si", "Si", "Ni", "Ni", "Ni", "Ni", "Ni", "Ni", "Ni", "Ni", "Ni", "Ni", "Si", "Si", "Si", "Si", "Si", "Si", "Si", "Si", "Si", "Si", "Ni", "Ni", "Ni", "Ni", "Ni", "Ni", "Ni", "Ni", "Ni", "Ni", "Si", "Si", "Si", "Si", "Si", "Si", "Si", "Si", "Si", "Si"], "cartesian_positions_angstrom": [[-4.784, 5.326, -15.53], [-2.312, 2.839, -15.523], [-9.482, 10.118, -15.483], [0.069, 0.572, -15.423], [-7.134, 7.682, -15.404], [-1.959, 5.608, -15.453], [-9.159, 12.905, -15.413], [-6.772, 10.431, -15.366], [-4.384, 8.036, -15.359], [0.393, 3.263, -15.36], [-0.447, 7.232, -14.629], [-7.552, 14.506, -14.593], [-5.264, 12.05, -14.455], [2.04, 4.749, -14.345], [-2.813, 9.606, -14.291], [-3.553, 6.335, -13.912], [-5.95, 8.802, -13.794], [-8.389, 11.271, -13.836], [-1.362, 3.972, -13.823], [1.273, 1.712, -13.811], [1.09, 6.461, -13.16], [-1.027, 8.763, -13.089], [-8.633, 13.341, -13.058], [-5.991, 13.782, -13.039], [-1.499, 6.087, -13.002], [-3.626, 11.486, -12.976], [3.862, 4.025, -12.93], [-6.376, 10.896, -12.87], [-3.92, 8.254, -12.842], [0.662, 3.762, -12.824], [-7.983, 9.625, -11.517], [0.028, 1.932, -11.382], [-4.254, 6.203, -11.346], [-4.111, 9.993, -11.256], [0.085, 5.642, -11.274], [-7.966, 14.359, -11.172], [-2.146, 6.003, -10.103], [-9.877, 10.04, -9.94], [-10.058, 14.019, -9.899], [-1.908, 2.062, -9.878], [-6.102, 10.033, -9.881], [-2.14, 10.076, -9.824], [-2.024, 7.97, -8.565], [-6.032, 12.05, -8.504], [-2.03, 4.071, -8.532], [-9.964, 12.02, -8.486], [2.003, 4.027, -8.482], [-6.057, 8.057, -8.424], [-0.032, 8.005, -7.121], [-0.013, 4.038, -7.097], [-12.008, 12.023, -7.099], [-3.993, 7.996, -7.094], [-4.049, 12.02, -7.044], [-8.001, 12.05, -7.049], [-8.02, 10.03, -5.652], [-8.01, 14.048, -5.651], [-4.014, 5.994, -5.676], [-4.008, 10.0, -5.662], [-0.001, 2.017, -5.683], [-0.005, 6.025, -5.667], [-2.004, 10.018, -4.25], [-6.011, 10.018, -4.25], [2.004, 6.011, -4.25], [-2.004, 6.011, -4.25], [-6.011, 14.025, -4.25], [2.004, 2.004, -4.25], [-6.011, 8.014, -2.834], [-6.011, 12.022, -2.834], [-2.004, 4.007, -2.834], [-2.004, 8.014, -2.834], [-10.018, 12.022, -2.834], [2.004, 4.007, -2.834], [0.0, 8.014, -1.417], [-4.007, 8.014, -1.417], [4.007, 4.007, -1.417], [0.0, 4.007, -1.417], [-4.007, 12.022, -1.417], [-8.014, 12.022, -1.417], [-4.007, 6.011, 0.0], [-4.007, 10.018, 0.0], [0.0, 2.004, 0.0], [0.0, 6.011, 0.0], [-8.014, 10.018, 0.0], [-8.014, 14.025, 0.0], [2.004, 6.011, 1.417], [-2.004, 6.011, 1.417], [-6.011, 14.025, 1.417], [2.004, 2.004, 1.417], [-2.004, 10.018, 1.417], [-6.011, 10.018, 1.417], [-2.004, 4.007, 2.834], [-2.004, 8.014, 2.834], [-10.018, 12.022, 2.834], [2.004, 4.007, 2.834], [-6.011, 8.014, 2.834], [-6.011, 12.022, 2.834], [4.007, 4.007, 4.25], [0.0, 4.007, 4.25], [-4.007, 12.022, 4.25], [-8.014, 12.022, 4.25], [0.0, 8.014, 4.25], [-4.007, 8.014, 4.25], [-0.026, 2.0, 5.653], [-0.014, 6.012, 5.685], [-8.0, 10.02, 5.662], [-8.029, 14.031, 5.653], [-4.021, 6.016, 5.669], [-3.992, 10.025, 5.676], [-10.049, 14.013, 7.051], [-10.018, 10.06, 7.047], [-5.995, 10.006, 7.094], [2.0, 5.999, 7.104], [-6.003, 6.042, 7.12], [-2.034, 6.023, 7.101], [-6.056, 12.068, 8.427], [-2.023, 4.009, 8.491], [1.999, 3.953, 8.49], [-10.047, 12.043, 8.506], [-2.069, 8.043, 8.534], [-5.97, 8.035, 8.564], [-8.073, 8.149, 9.826], [-8.032, 12.114, 9.891], [-0.061, 7.928, 9.883], [0.006, 4.046, 9.913], [-8.039, 15.887, 9.936], [-4.005, 8.16, 10.1], [-0.336, 1.948, 11.186], [-3.648, 5.937, 11.281], [-7.996, 10.118, 11.258], [-4.206, 10.264, 11.354], [0.065, 5.991, 11.387], [-7.631, 14.002, 11.52], [-1.767, 5.367, 12.832], [-6.264, 9.949, 12.851], [-8.908, 12.415, 12.879], [-2.032, 2.168, 12.938], [-9.492, 9.657, 12.983], [-4.096, 7.534, 13.009], [-11.798, 12.03, 13.045], [0.671, 2.649, 13.068], [-6.776, 7.06, 13.098], [-4.471, 4.944, 13.17], [0.277, 4.763, 13.824], [-1.981, 7.393, 13.83], [-9.281, 14.428, 13.845], [-6.814, 11.982, 13.8], [-4.346, 9.587, 13.923], [-7.618, 8.847, 14.302], [-2.758, 3.993, 14.352], [-10.06, 11.297, 14.46], [-0.494, 1.568, 14.604], [-5.242, 6.482, 14.636], [-1.275, 5.644, 15.37], [-6.048, 10.42, 15.368], [-8.443, 12.808, 15.374], [1.106, 3.175, 15.423], [-3.617, 7.994, 15.46], [-5.696, 13.17, 15.412], [1.417, 5.966, 15.435], [-8.127, 15.519, 15.49], [-0.851, 8.348, 15.532], [-3.337, 10.819, 15.54], [-0.992, 3.54, 16.343], [-3.327, 5.905, 16.376], [-5.748, 8.352, 16.385], [-8.146, 10.715, 16.307], [-10.542, 13.105, 16.363], [2.242, 4.315, 17.034], [-0.162, 6.702, 17.07], [-2.524, 9.144, 17.078], [-4.976, 11.55, 17.049], [-7.348, 13.906, 17.041], [0.672, 2.736, 17.906], [-1.72, 5.141, 17.926], [-4.113, 7.565, 17.941], [-6.531, 9.969, 17.905], [-8.92, 12.346, 17.912], [-2.071, 2.398, 17.981], [-4.448, 4.802, 18.018], [-6.88, 7.225, 18.01], [-9.262, 9.634, 17.968], [-11.689, 12.001, 17.98], [0.376, 4.832, 18.862], [-2.028, 7.244, 18.88], [-4.438, 9.653, 18.875], [-6.828, 12.061, 18.854], [-9.254, 14.441, 18.859], [-0.434, 1.628, 19.551], [-2.825, 4.033, 19.576], [-5.231, 6.448, 19.571], [-7.636, 8.865, 19.563], [-10.049, 11.247, 19.548], [1.13, 3.202, 20.431], [-1.261, 5.607, 20.437], [-3.664, 8.022, 20.45], [-6.062, 10.423, 20.434], [-8.475, 12.813, 20.427], [1.482, 5.944, 20.507], [-0.908, 8.358, 20.514], [-3.319, 10.774, 20.51], [-5.724, 13.165, 20.503], [-8.139, 15.568, 20.491], [-0.968, 3.512, 21.378], [-3.351, 5.926, 21.392], [-5.753, 8.333, 21.39], [-8.158, 10.722, 21.366], [-10.573, 13.129, 21.37], [2.25, 4.322, 22.066], [-0.158, 6.712, 22.086], [-2.537, 9.139, 22.082], [-4.951, 11.53, 22.079], [-7.362, 13.933, 22.06], [0.67, 2.758, 22.93], [-1.739, 5.139, 22.972], [-4.106, 7.567, 22.96], [-6.525, 9.97, 22.96], [-8.929, 12.347, 22.922], [-2.074, 2.408, 23.035], [-4.451, 4.797, 23.029], [-6.863, 7.228, 23.034], [-9.268, 9.619, 23.015], [-11.692, 12.012, 22.999], [0.352, 4.862, 23.889], [-2.005, 7.232, 23.898], [-4.436, 9.666, 23.906], [-6.822, 12.069, 23.87], [-9.265, 14.431, 23.862], [-0.46, 1.627, 24.555], [-2.822, 4.023, 24.633], [-5.211, 6.423, 24.577], [-7.667, 8.892, 24.599], [-10.035, 11.228, 24.564]]}}, {"contact_face": "(100)", "contact_strains_percent": [5.2, -1.7], "area_angstrom2": 96.3, "formula": "Ni70Se54Si60Zn48", "electron_barrier_eV": 0.7, "hole_barrier_eV": 1.59, "interface_energy_J_per_m2": 1.58, "k_mesh": [4, 4, 1], "largest_force_eV_per_angstrom": 0.094, "relaxation_settled": true, "thickest_mixed_layer_angstrom": 0.0, "contact_atoms": 130, "contact_atoms_over_3.6_angstrom_from_the_semiconductors": 96, "structure_from_the_learned_potential": {"lattice_angstrom": [[4.007, 8.015, 0.0], [-8.015, 8.015, 0.0], [1.079, 4.842, 41.02]], "species": ["Ni", "Ni", "Ni", "Ni", "Ni", "Ni", "Ni", "Ni", "Ni", "Ni", "Si", "Si", "Si", "Si", "Si", "Si", "Si", "Si", "Si", "Si", "Ni", "Ni", "Ni", "Ni", "Ni", "Ni", "Ni", "Ni", "Ni", "Ni", "Se", "Se", "Se", "Se", "Se", "Se", "Zn", "Zn", "Zn", "Zn", "Zn", "Zn", "Se", "Se", "Se", "Se", "Se", "Se", "Zn", "Zn", "Zn", "Zn", "Zn", "Zn", "Se", "Se", "Se", "Se", "Se", "Se", "Zn", "Zn", "Zn", "Zn", "Zn", "Zn", "Se", "Se", "Se", "Se", "Se", "Se", "Zn", "Zn", "Zn", "Zn", "Zn", "Zn", "Se", "Se", "Se", "Se", "Se", "Se", "Zn", "Zn", "Zn", "Zn", "Zn", "Zn", "Se", "Se", "Se", "Se", "Se", "Se", "Zn", "Zn", "Zn", "Zn", "Zn", "Zn", "Se", "Se", "Se", "Se", "Se", "Se", "Zn", "Zn", "Zn", "Zn", "Zn", "Zn", "Se", "Se", "Se", "Se", "Se", "Se", "Zn", "Zn", "Zn", "Zn", "Zn", "Zn", "Se", "Se", "Se", "Se", "Se", "Se", "Ni", "Ni", "Ni", "Ni", "Ni", "Ni", "Ni", "Ni", "Ni", "Ni", "Si", "Si", "Si", "Si", "Si", "Si", "Si", "Si", "Si", "Si", "Ni", "Ni", "Ni", "Ni", "Ni", "Ni", "Ni", "Ni", "Ni", "Ni", "Si", "Si", "Si", "Si", "Si", "Si", "Si", "Si", "Si", "Si", "Ni", "Ni", "Ni", "Ni", "Ni", "Ni", "Ni", "Ni", "Ni", "Ni", "Si", "Si", "Si", "Si", "Si", "Si", "Si", "Si", "Si", "Si", "Ni", "Ni", "Ni", "Ni", "Ni", "Ni", "Ni", "Ni", "Ni", "Ni", "Si", "Si", "Si", "Si", "Si", "Si", "Si", "Si", "Si", "Si", "Ni", "Ni", "Ni", "Ni", "Ni", "Ni", "Ni", "Ni", "Ni", "Ni", "Si", "Si", "Si", "Si", "Si", "Si", "Si", "Si", "Si", "Si"], "cartesian_positions_angstrom": [[-6.803, 9.201, -15.52], [-6.012, 5.892, -15.535], [0.427, 4.373, -15.468], [-1.167, 10.706, -15.44], [-0.367, 7.628, -15.443], [-3.378, 5.008, -15.422], [2.219, 6.592, -15.425], [1.395, 9.873, -15.381], [-4.212, 8.237, -15.359], [-4.997, 11.406, -15.368], [-3.643, 15.263, -14.612], [-0.48, 2.443, -14.514], [-2.846, 11.966, -14.454], [-1.201, 5.678, -14.394], [-2.132, 8.785, -14.362], [-4.553, 6.354, -13.893], [1.261, 8.048, -13.847], [1.891, 4.834, -13.805], [0.346, 11.274, -13.759], [-5.332, 9.663, -13.776], [-7.444, 8.959, -13.134], [-2.674, 13.834, -13.166], [2.902, 6.762, -13.015], [-1.754, 10.616, -12.962], [-0.194, 4.134, -12.966], [-0.833, 7.538, -12.961], [-2.865, 5.208, -12.962], [-1.973, 1.978, -12.87], [-4.43, 11.688, -12.861], [-3.809, 8.173, -12.84], [-0.108, 9.571, -11.526], [-0.13, 5.907, -11.378], [0.015, 2.273, -11.344], [-3.837, 10.0, -11.331], [-4.048, 13.635, -11.288], [-3.931, 6.325, -11.213], [1.963, 9.992, -10.004], [1.859, 6.02, -9.968], [-6.005, 6.012, -9.948], [-5.922, 10.055, -9.924], [-1.954, 6.008, -9.797], [-1.902, 10.037, -9.812], [2.002, 8.01, -8.568], [-6.028, 8.032, -8.554], [-2.051, 3.945, -8.519], [2.0, 4.028, -8.516], [-1.964, 12.057, -8.489], [-1.973, 8.029, -8.432], [4.0, 8.021, -7.109], [-0.019, 3.977, -7.102], [-4.007, 12.036, -7.089], [-4.027, 8.027, -7.083], [0.042, 8.01, -7.054], [-3.995, 4.01, -7.037], [-0.004, 1.991, -5.682], [0.002, 5.987, -5.686], [0.006, 10.013, -5.656], [-4.009, 6.028, -5.669], [-4.013, 10.031, -5.683], [-4.007, 14.039, -5.688], [-6.011, 6.011, -4.25], [-6.011, 10.018, -4.25], [2.004, 6.011, -4.25], [-2.004, 2.004, -4.25], [-2.004, 6.011, -4.25], [-2.004, 10.018, -4.25], [-6.011, 8.014, -2.834], [-6.011, 12.022, -2.834], [2.004, 8.014, -2.834], [-2.004, 4.007, -2.834], [-2.004, 8.014, -2.834], [-2.004, 12.022, -2.834], [-4.007, 4.007, -1.417], [-4.007, 8.014, -1.417], [-4.007, 12.022, -1.417], [-8.014, 8.014, -1.417], [0.0, 4.007, -1.417], [0.0, 8.014, -1.417], [-4.007, 6.011, 0.0], [-4.007, 10.018, 0.0], [-4.007, 14.025, 0.0], [0.0, 2.004, 0.0], [0.0, 6.011, 0.0], [0.0, 10.018, 0.0], [-2.004, 2.004, 1.417], [-2.004, 6.011, 1.417], [-2.004, 10.018, 1.417], [-6.011, 6.011, 1.417], [-6.011, 10.018, 1.417], [2.004, 6.011, 1.417], [-2.004, 4.007, 2.834], [-2.004, 8.014, 2.834], [-2.004, 12.022, 2.834], [-6.011, 8.014, 2.834], [-6.011, 12.022, 2.834], [2.004, 8.014, 2.834], [-8.014, 8.014, 4.25], [0.0, 4.007, 4.25], [0.0, 8.014, 4.25], [-4.007, 4.007, 4.25], [-4.007, 8.014, 4.25], [-4.007, 12.022, 4.25], [-0.002, 2.007, 5.674], [0.014, 6.016, 5.692], [-0.026, 10.01, 5.69], [-4.002, 6.006, 5.669], [-4.03, 10.012, 5.666], [-3.991, 14.033, 5.673], [-2.009, 2.001, 7.06], [-2.005, 6.004, 7.075], [2.034, 6.031, 7.087], [-2.05, 9.973, 7.084], [-5.996, 6.03, 7.08], [-6.018, 10.017, 7.089], [-2.02, 12.014, 8.455], [-5.973, 12.029, 8.497], [-1.983, 3.993, 8.517], [2.059, 8.047, 8.52], [-2.103, 7.968, 8.539], [-6.007, 8.026, 8.546], [-0.016, 7.992, 9.781], [0.008, 11.983, 9.84], [0.029, 3.996, 9.889], [-3.977, 12.144, 9.921], [-7.988, 8.01, 9.991], [-4.064, 8.069, 10.069], [-0.137, 9.977, 11.205], [0.015, 6.031, 11.216], [-4.776, 5.862, 11.257], [0.575, 2.058, 11.366], [-3.705, 10.138, 11.407], [-4.271, 14.045, 11.472], [1.739, 5.892, 12.882], [-5.561, 10.52, 12.903], [-3.854, 4.374, 12.917], [-1.775, 9.908, 12.962], [-2.525, 13.3, 12.962], [-4.607, 7.334, 13.034], [0.897, 9.19, 13.058], [-0.036, 3.55, 13.108], [-7.368, 8.415, 13.108], [-0.822, 6.818, 13.187], [-2.163, 3.082, 13.807], [-4.688, 12.519, 13.801], [2.511, 7.851, 13.876], [-2.881, 6.176, 13.872], [-3.872, 9.311, 13.878], [-1.461, 11.8, 14.378], [-6.27, 6.982, 14.512], [0.244, 5.359, 14.531], [-0.664, 8.635, 14.557], [0.961, 2.144, 14.584], [2.337, 5.998, 15.391], [-4.913, 10.761, 15.412], [-3.3, 4.386, 15.419], [1.491, 9.287, 15.455], [-4.105, 7.534, 15.455], [-3.141, 13.019, 15.445], [-2.341, 9.923, 15.463], [0.063, 0.211, 15.53], [-0.7, 3.477, 15.534], [-1.446, 6.65, 15.565], [-0.22, 10.506, 16.385], [-5.022, 5.611, 16.366], [-5.788, 8.823, 16.414], [1.454, 4.06, 16.412], [0.673, 7.297, 16.404], [-2.578, 8.07, 17.048], [-3.419, 11.26, 17.059], [-4.191, 14.445, 17.055], [-0.979, 1.67, 17.072], [-1.79, 4.862, 17.076], [0.892, 9.09, 17.961], [-3.925, 4.259, 17.961], [-4.713, 7.418, 17.958], [-5.526, 10.634, 17.964], [1.698, 5.851, 17.96], [-1.719, 10.009, 18.02], [-2.513, 13.182, 18.018], [-7.324, 8.382, 18.033], [-0.089, 3.603, 18.039], [-0.886, 6.809, 18.034], [-2.226, 3.002, 18.934], [-3.017, 6.189, 18.929], [-3.837, 9.373, 18.925], [-4.645, 12.584, 18.927], [2.566, 7.794, 18.925], [-0.624, 8.607, 19.59], [-1.431, 11.797, 19.6], [-6.243, 6.97, 19.588], [0.966, 2.169, 19.597], [0.179, 5.394, 19.599], [1.506, 9.214, 20.492], [-3.307, 4.4, 20.499], [-4.109, 7.585, 20.489], [-4.91, 10.789, 20.494], [2.308, 5.99, 20.492], [-2.317, 9.858, 20.56], [-3.124, 13.053, 20.56], [0.088, 0.227, 20.556], [-0.708, 3.452, 20.565], [-1.505, 6.664, 20.558], [-0.185, 10.477, 21.464], [-5.007, 5.649, 21.463], [-5.798, 8.845, 21.455], [1.423, 4.049, 21.467], [0.626, 7.271, 21.455], [-2.594, 8.068, 22.122], [-3.397, 11.264, 22.132], [-4.193, 14.458, 22.13], [-0.977, 1.645, 22.127], [-1.786, 4.865, 22.128], [0.897, 9.065, 23.021], [-3.923, 4.261, 23.042], [-4.726, 7.435, 23.032], [-5.516, 10.633, 23.015], [1.69, 5.852, 23.014], [-1.703, 10.016, 23.094], [-2.508, 13.194, 23.111], [-7.308, 8.371, 23.093], [-0.11, 3.585, 23.086], [-0.903, 6.814, 23.082], [-2.248, 2.996, 24.0], [-3.02, 6.199, 23.985], [-3.824, 9.352, 23.993], [-4.644, 12.589, 24.002], [2.587, 7.801, 23.986], [-0.623, 8.613, 24.645], [-1.425, 11.805, 24.692], [-6.235, 6.971, 24.686], [0.958, 2.138, 24.639], [0.131, 5.401, 24.632]]}, "structure_relaxed_in_r2scan": {"lattice_angstrom": [[4.007, 8.015, 0.0], [-8.015, 8.015, 0.0], [1.085, 4.837, 41.069]], "species": ["Ni", "Ni", "Ni", "Ni", "Ni", "Ni", "Ni", "Ni", "Ni", "Ni", "Si", "Si", "Si", "Si", "Si", "Si", "Si", "Si", "Si", "Si", "Ni", "Ni", "Ni", "Ni", "Ni", "Ni", "Ni", "Ni", "Ni", "Ni", "Se", "Se", "Se", "Se", "Se", "Se", "Zn", "Zn", "Zn", "Zn", "Zn", "Zn", "Se", "Se", "Se", "Se", "Se", "Se", "Zn", "Zn", "Zn", "Zn", "Zn", "Zn", "Se", "Se", "Se", "Se", "Se", "Se", "Zn", "Zn", "Zn", "Zn", "Zn", "Zn", "Se", "Se", "Se", "Se", "Se", "Se", "Zn", "Zn", "Zn", "Zn", "Zn", "Zn", "Se", "Se", "Se", "Se", "Se", "Se", "Zn", "Zn", "Zn", "Zn", "Zn", "Zn", "Se", "Se", "Se", "Se", "Se", "Se", "Zn", "Zn", "Zn", "Zn", "Zn", "Zn", "Se", "Se", "Se", "Se", "Se", "Se", "Zn", "Zn", "Zn", "Zn", "Zn", "Zn", "Se", "Se", "Se", "Se", "Se", "Se", "Zn", "Zn", "Zn", "Zn", "Zn", "Zn", "Se", "Se", "Se", "Se", "Se", "Se", "Ni", "Ni", "Ni", "Ni", "Ni", "Ni", "Ni", "Ni", "Ni", "Ni", "Si", "Si", "Si", "Si", "Si", "Si", "Si", "Si", "Si", "Si", "Ni", "Ni", "Ni", "Ni", "Ni", "Ni", "Ni", "Ni", "Ni", "Ni", "Si", "Si", "Si", "Si", "Si", "Si", "Si", "Si", "Si", "Si", "Ni", "Ni", "Ni", "Ni", "Ni", "Ni", "Ni", "Ni", "Ni", "Ni", "Si", "Si", "Si", "Si", "Si", "Si", "Si", "Si", "Si", "Si", "Ni", "Ni", "Ni", "Ni", "Ni", "Ni", "Ni", "Ni", "Ni", "Ni", "Si", "Si", "Si", "Si", "Si", "Si", "Si", "Si", "Si", "Si", "Ni", "Ni", "Ni", "Ni", "Ni", "Ni", "Ni", "Ni", "Ni", "Ni", "Si", "Si", "Si", "Si", "Si", "Si", "Si", "Si", "Si", "Si"], "cartesian_positions_angstrom": [[-6.802, 9.212, -15.526], [-6.011, 5.903, -15.548], [0.43, 4.398, -15.466], [-1.153, 10.708, -15.45], [-0.349, 7.622, -15.464], [-3.407, 5.017, -15.461], [2.212, 6.597, -15.439], [1.381, 9.868, -15.389], [-4.231, 8.25, -15.384], [-5.002, 11.381, -15.371], [-3.647, 15.255, -14.622], [-0.491, 2.459, -14.524], [-2.829, 11.959, -14.478], [-1.228, 5.686, -14.414], [-2.126, 8.77, -14.394], [-4.553, 6.382, -13.921], [1.259, 8.047, -13.84], [1.911, 4.812, -13.784], [0.361, 11.3, -13.769], [-5.339, 9.619, -13.743], [-7.468, 8.961, -13.152], [-2.665, 13.823, -13.17], [2.894, 6.762, -13.032], [-1.737, 10.584, -12.987], [-0.192, 4.166, -12.97], [-0.83, 7.543, -12.968], [-2.886, 5.237, -12.992], [-1.974, 1.992, -12.902], [-4.383, 11.633, -12.897], [-3.75, 8.157, -12.861], [-0.115, 9.592, -11.5], [-0.149, 5.938, -11.345], [0.043, 2.283, -11.355], [-3.833, 9.974, -11.31], [-4.058, 13.598, -11.305], [-3.936, 6.272, -11.192], [1.979, 10.015, -10.046], [1.85, 6.048, -9.985], [-6.021, 6.012, -9.966], [-5.915, 10.047, -9.927], [-1.971, 6.017, -9.774], [-1.892, 10.055, -9.809], [1.991, 8.042, -8.565], [-6.021, 8.02, -8.536], [-2.044, 3.936, -8.497], [2.0, 4.04, -8.521], [-1.974, 12.067, -8.465], [-1.965, 8.047, -8.401], [3.994, 8.025, -7.12], [-0.008, 3.969, -7.106], [-4.019, 12.047, -7.087], [-4.025, 8.033, -7.079], [0.047, 8.012, -7.044], [-3.996, 4.013, -7.037], [-0.004, 1.987, -5.666], [0.004, 5.978, -5.672], [0.008, 10.02, -5.643], [-4.008, 6.03, -5.656], [-4.012, 10.042, -5.667], [-4.006, 14.051, -5.673], [-6.011, 6.011, -4.25], [-6.011, 10.018, -4.25], [2.004, 6.011, -4.25], [-2.004, 2.004, -4.25], [-2.004, 6.011, -4.25], [-2.004, 10.018, -4.25], [-6.011, 8.014, -2.834], [-6.011, 12.022, -2.834], [2.004, 8.014, -2.834], [-2.004, 4.007, -2.834], [-2.004, 8.014, -2.834], [-2.004, 12.022, -2.834], [-4.007, 4.007, -1.417], [-4.007, 8.014, -1.417], [-4.007, 12.022, -1.417], [-8.014, 8.014, -1.417], [0.0, 4.007, -1.417], [0.0, 8.014, -1.417], [-4.007, 6.011, 0.0], [-4.007, 10.018, 0.0], [-4.007, 14.025, 0.0], [0.0, 2.004, 0.0], [0.0, 6.011, 0.0], [0.0, 10.018, 0.0], [-2.004, 2.004, 1.417], [-2.004, 6.011, 1.417], [-2.004, 10.018, 1.417], [-6.011, 6.011, 1.417], [-6.011, 10.018, 1.417], [2.004, 6.011, 1.417], [-2.004, 4.007, 2.834], [-2.004, 8.014, 2.834], [-2.004, 12.022, 2.834], [-6.011, 8.014, 2.834], [-6.011, 12.022, 2.834], [2.004, 8.014, 2.834], [-8.014, 8.014, 4.25], [0.0, 4.007, 4.25], [0.0, 8.014, 4.25], [-4.007, 4.007, 4.25], [-4.007, 8.014, 4.25], [-4.007, 12.022, 4.25], [0.009, 2.007, 5.656], [0.006, 6.017, 5.677], [-0.023, 10.009, 5.677], [-4.007, 6.009, 5.653], [-4.033, 10.009, 5.651], [-3.983, 14.035, 5.656], [-2.003, 1.996, 7.049], [-2.016, 6.004, 7.067], [2.035, 6.04, 7.071], [-2.052, 9.977, 7.082], [-5.992, 6.034, 7.089], [-6.017, 10.011, 7.094], [-1.993, 12.012, 8.443], [-5.982, 12.043, 8.462], [-1.988, 3.989, 8.494], [2.074, 8.05, 8.502], [-2.131, 7.966, 8.509], [-5.989, 8.025, 8.545], [-0.022, 7.97, 9.744], [0.03, 11.965, 9.873], [0.028, 4.005, 9.875], [-3.976, 12.132, 9.895], [-7.976, 8.004, 10.013], [-4.059, 8.079, 10.12], [-0.116, 9.936, 11.179], [-0.01, 6.036, 11.198], [-4.802, 5.847, 11.264], [0.569, 2.085, 11.362], [-3.699, 10.166, 11.389], [-4.295, 14.02, 11.427], [1.72, 5.902, 12.877], [-5.54, 10.511, 12.909], [-3.885, 4.417, 12.941], [-1.755, 9.928, 12.955], [-2.547, 13.343, 12.955], [-4.623, 7.345, 13.023], [0.861, 9.193, 13.07], [-0.028, 3.544, 13.117], [-7.375, 8.456, 13.097], [-0.803, 6.818, 13.177], [-2.18, 3.1, 13.776], [-4.713, 12.51, 13.786], [2.501, 7.867, 13.832], [-2.868, 6.216, 13.822], [-3.856, 9.275, 13.871], [-1.484, 11.807, 14.376], [-6.281, 7.012, 14.504], [0.246, 5.364, 14.531], [-0.678, 8.632, 14.564], [0.982, 2.148, 14.592], [2.343, 6.014, 15.375], [-4.893, 10.752, 15.404], [-3.288, 4.424, 15.411], [1.496, 9.294, 15.449], [-4.084, 7.514, 15.464], [-3.164, 13.038, 15.431], [-2.347, 9.919, 15.454], [0.033, 0.222, 15.515], [-0.709, 3.463, 15.524], [-1.453, 6.632, 15.557], [-0.208, 10.53, 16.371], [-5.03, 5.61, 16.351], [-5.774, 8.805, 16.409], [1.469, 4.059, 16.402], [0.678, 7.304, 16.397], [-2.563, 8.072, 17.06], [-3.408, 11.262, 17.063], [-4.197, 14.453, 17.062], [-0.977, 1.67, 17.087], [-1.778, 4.861, 17.088], [0.879, 9.101, 17.968], [-3.938, 4.27, 17.972], [-4.722, 7.411, 17.978], [-5.53, 10.627, 17.966], [1.683, 5.851, 17.967], [-1.696, 10.022, 18.021], [-2.508, 13.19, 18.019], [-7.309, 8.379, 18.035], [-0.067, 3.603, 18.037], [-0.866, 6.816, 18.034], [-2.231, 3.011, 18.926], [-3.016, 6.19, 18.929], [-3.832, 9.372, 18.919], [-4.655, 12.585, 18.917], [2.557, 7.792, 18.919], [-0.627, 8.616, 19.609], [-1.437, 11.806, 19.617], [-6.252, 6.972, 19.611], [0.965, 2.165, 19.614], [0.177, 5.392, 19.62], [1.518, 9.216, 20.509], [-3.292, 4.397, 20.522], [-4.098, 7.584, 20.504], [-4.903, 10.783, 20.508], [2.318, 5.99, 20.517], [-2.324, 9.865, 20.575], [-3.136, 13.057, 20.559], [0.077, 0.229, 20.563], [-0.711, 3.45, 20.568], [-1.508, 6.674, 20.557], [-0.174, 10.477, 21.467], [-4.995, 5.647, 21.464], [-5.79, 8.842, 21.462], [1.435, 4.051, 21.469], [0.64, 7.276, 21.461], [-2.586, 8.067, 22.15], [-3.4, 11.27, 22.158], [-4.186, 14.457, 22.165], [-0.966, 1.645, 22.16], [-1.764, 4.867, 22.154], [0.883, 9.071, 23.052], [-3.925, 4.262, 23.06], [-4.732, 7.423, 23.045], [-5.54, 10.632, 23.041], [1.673, 5.853, 23.046], [-1.697, 10.021, 23.103], [-2.49, 13.194, 23.118], [-7.292, 8.371, 23.109], [-0.086, 3.587, 23.099], [-0.886, 6.823, 23.095], [-2.24, 2.994, 24.011], [-3.013, 6.199, 23.998], [-3.839, 9.352, 23.996], [-4.648, 12.593, 24.011], [2.582, 7.802, 24.012], [-0.63, 8.619, 24.679], [-1.426, 11.812, 24.716], [-6.226, 6.966, 24.71], [0.946, 2.124, 24.682], [0.122, 5.406, 24.665]]}}, {"contact_face": "(100)", "contact_strains_percent": [3.1, -2.5], "area_angstrom2": 112.4, "formula": "Ni84Se63Si72Zn56", "electron_barrier_eV": 0.67, "hole_barrier_eV": 1.62, "interface_energy_J_per_m2": 1.55, "k_mesh": [4, 2, 1], "largest_force_eV_per_angstrom": 0.064, "relaxation_settled": true, "thickest_mixed_layer_angstrom": 0.0, "contact_atoms": 156, "contact_atoms_over_3.6_angstrom_from_the_semiconductors": 115, "structure_from_the_learned_potential": {"lattice_angstrom": [[4.007, 8.015, 0.0], [-12.022, 4.007, 0.0], [3.062, 2.852, 41.118]], "species": ["Ni", "Ni", "Ni", "Ni", "Ni", "Ni", "Ni", "Ni", "Ni", "Ni", "Ni", "Ni", "Si", "Si", "Si", "Si", "Si", "Si", "Si", "Si", "Si", "Si", "Si", "Si", "Ni", "Ni", "Ni", "Ni", "Ni", "Ni", "Ni", "Ni", "Ni", "Ni", "Ni", "Ni", "Se", "Se", "Se", "Se", "Se", "Se", "Se", "Zn", "Zn", "Zn", "Zn", "Zn", "Zn", "Zn", "Se", "Se", "Se", "Se", "Se", "Se", "Se", "Zn", "Zn", "Zn", "Zn", "Zn", "Zn", "Zn", "Se", "Se", "Se", "Se", "Se", "Se", "Se", "Zn", "Zn", "Zn", "Zn", "Zn", "Zn", "Zn", "Se", "Se", "Se", "Se", "Se", "Se", "Se", "Zn", "Zn", "Zn", "Zn", "Zn", "Zn", "Zn", "Se", "Se", "Se", "Se", "Se", "Se", "Se", "Zn", "Zn", "Zn", "Zn", "Zn", "Zn", "Zn", "Se", "Se", "Se", "Se", "Se", "Se", "Se", "Zn", "Zn", "Zn", "Zn", "Zn", "Zn", "Zn", "Se", "Se", "Se", "Se", "Se", "Se", "Se", "Zn", "Zn", "Zn", "Zn", "Zn", "Zn", "Zn", "Se", "Se", "Se", "Se", "Se", "Se", "Se", "Zn", "Zn", "Zn", "Zn", "Zn", "Zn", "Zn", "Se", "Se", "Se", "Se", "Se", "Se", "Se", "Ni", "Ni", "Ni", "Ni", "Ni", "Ni", "Ni", "Ni", "Ni", "Ni", "Ni", "Ni", "Si", "Si", "Si", "Si", "Si", "Si", "Si", "Si", "Si", "Si", "Si", "Si", "Ni", "Ni", "Ni", "Ni", "Ni", "Ni", "Ni", "Ni", "Ni", "Ni", "Ni", "Ni", "Si", "Si", "Si", "Si", "Si", "Si", "Si", "Si", "Si", "Si", "Si", "Si", "Ni", "Ni", "Ni", "Ni", "Ni", "Ni", "Ni", "Ni", "Ni", "Ni", "Ni", "Ni", "Si", "Si", "Si", "Si", "Si", "Si", "Si", "Si", "Si", "Si", "Si", "Si", "Ni", "Ni", "Ni", "Ni", "Ni", "Ni", "Ni", "Ni", "Ni", "Ni", "Ni", "Ni", "Si", "Si", "Si", "Si", "Si", "Si", "Si", "Si", "Si", "Si", "Si", "Si", "Ni", "Ni", "Ni", "Ni", "Ni", "Ni", "Ni", "Ni", "Ni", "Ni", "Ni", "Ni", "Si", "Si", "Si", "Si", "Si", "Si", "Si", "Si", "Si", "Si", "Si", "Si"], "cartesian_positions_angstrom": [[-6.582, 5.325, -15.546], [-1.918, 9.944, -15.534], [-7.273, 8.68, -15.495], [-11.901, 4.022, -15.477], [-1.23, 6.631, -15.445], [-0.529, 3.411, -15.446], [0.497, 8.891, -15.408], [-5.558, 10.823, -15.414], [-10.236, 6.163, -15.39], [1.14, 5.597, -15.37], [-4.898, 7.525, -15.36], [-4.22, 4.198, -15.355], [-8.102, 6.723, -14.593], [-7.416, 3.397, -14.599], [-8.739, 10.118, -14.461], [-2.753, 8.007, -14.448], [-1.348, 1.474, -14.428], [-2.14, 4.711, -14.373], [-4.492, 2.35, -13.871], [1.111, 3.82, -13.846], [-10.403, 4.354, -13.817], [-5.155, 5.764, -13.791], [0.26, 7.151, -13.764], [-5.867, 9.076, -13.777], [-2.599, 9.866, -13.149], [-7.25, 5.146, -13.146], [-7.939, 8.391, -13.003], [-0.961, 3.345, -12.957], [-8.88, 2.993, -12.979], [-1.797, 6.533, -12.944], [3.542, 7.915, -12.952], [-9.567, 6.263, -12.939], [-2.946, 1.052, -12.924], [1.786, 5.78, -12.83], [-4.303, 7.741, -12.838], [-3.788, 4.191, -12.816], [-0.222, 5.402, -11.482], [-0.078, 1.75, -11.429], [-8.138, 10.12, -11.409], [-7.863, 6.452, -11.321], [-3.83, 6.019, -11.299], [-4.019, 9.676, -11.271], [-3.892, 2.326, -11.209], [-10.012, 6.023, -10.071], [1.882, 5.938, -9.994], [-5.971, 2.013, -9.931], [-6.119, 10.043, -9.925], [-5.87, 6.053, -9.874], [-1.895, 1.999, -9.806], [-1.912, 6.024, -9.758], [-10.01, 4.046, -8.587], [1.968, 3.967, -8.556], [1.96, 7.939, -8.54], [-6.023, 4.028, -8.532], [-6.006, 8.055, -8.495], [-1.95, 8.06, -8.47], [-1.976, 3.998, -8.411], [-8.02, 11.993, -7.136], [-8.047, 8.01, -7.107], [-8.034, 4.029, -7.104], [-3.994, 8.047, -7.072], [-4.025, 4.013, -7.064], [0.038, 3.986, -7.033], [0.036, 8.015, -7.031], [0.002, 1.956, -5.683], [0.008, 6.001, -5.654], [-8.02, 6.017, -5.687], [-8.015, 10.01, -5.698], [-4.009, 2.015, -5.661], [-4.011, 6.032, -5.683], [-4.006, 10.05, -5.682], [-6.011, 10.018, -4.25], [-10.018, 6.011, -4.25], [-6.011, 2.004, -4.25], [-6.011, 6.011, -4.25], [2.004, 6.011, -4.25], [-2.004, 2.004, -4.25], [-2.004, 6.011, -4.25], [-10.018, 4.007, -2.834], [-10.018, 8.014, -2.834], [-6.011, 4.007, -2.834], [-6.011, 8.014, -2.834], [2.004, 8.014, -2.834], [-2.004, 4.007, -2.834], [-2.004, 8.014, -2.834], [-4.007, 8.014, -1.417], [-8.014, 4.007, -1.417], [0.0, 8.014, -1.417], [-4.007, 4.007, -1.417], [-8.014, 8.014, -1.417], [0.0, 0.0, -1.417], [0.0, 4.007, -1.417], [-4.007, 10.018, 0.0], [-8.014, 6.011, 0.0], [-4.007, 2.004, 0.0], [-4.007, 6.011, 0.0], [-8.014, 10.018, 0.0], [0.0, 2.004, 0.0], [0.0, 6.011, 0.0], [-2.004, 6.011, 1.417], [-2.004, 10.018, 1.417], [2.004, 6.011, 1.417], [-2.004, 2.004, 1.417], [-6.011, 6.011, 1.417], [-6.011, 10.018, 1.417], [-10.018, 6.011, 1.417], [-2.004, 8.014, 2.834], [-6.011, 4.007, 2.834], [2.004, 8.014, 2.834], [-2.004, 4.007, 2.834], [-6.011, 8.014, 2.834], [-10.018, 4.007, 2.834], [-10.018, 8.014, 2.834], [0.0, 4.007, 4.25], [0.0, 8.014, 4.25], [-8.014, 8.014, 4.25], [0.0, 0.0, 4.25], [-4.007, 4.007, 4.25], [-4.007, 8.014, 4.25], [-8.014, 4.007, 4.25], [0.018, 6.019, 5.686], [-4.01, 2.005, 5.687], [-8.005, 10.027, 5.674], [0.001, 2.004, 5.672], [-4.032, 5.997, 5.687], [-4.009, 10.02, 5.665], [-8.035, 6.002, 5.667], [-2.006, 5.994, 7.055], [-6.029, 2.011, 7.075], [-1.994, 2.002, 7.076], [-6.002, 10.033, 7.074], [-10.022, 6.011, 7.086], [-6.055, 5.958, 7.086], [2.033, 6.046, 7.098], [-6.042, 8.001, 8.452], [-2.009, 8.0, 8.48], [-9.984, 8.027, 8.49], [-1.981, 4.005, 8.511], [-10.004, 4.013, 8.539], [2.068, 8.052, 8.548], [-6.095, 3.969, 8.56], [-4.01, 7.975, 9.811], [-4.009, 3.992, 9.844], [0.008, 7.966, 9.859], [0.033, 4.01, 9.881], [-7.996, 8.127, 9.922], [-11.967, 4.032, 10.004], [-8.078, 4.045, 10.063], [-4.101, 1.986, 11.206], [-4.218, 6.008, 11.282], [-4.775, 9.824, 11.294], [0.05, 6.005, 11.304], [-7.761, 6.113, 11.395], [0.549, 2.104, 11.398], [-8.233, 10.044, 11.437], [1.852, 6.002, 12.892], [-3.999, 8.113, 12.89], [-9.571, 6.559, 12.903], [-5.918, 5.798, 12.976], [-6.551, 9.269, 12.974], [-8.737, 3.351, 13.024], [-2.806, 1.448, 13.055], [-3.439, 4.77, 13.052], [0.143, 3.783, 13.121], [-11.306, 4.513, 13.153], [-5.12, 2.515, 13.217], [-0.458, 7.209, 13.22], [-8.681, 8.542, 13.795], [-1.939, 3.356, 13.9], [-2.538, 6.676, 13.887], [2.617, 7.948, 13.899], [-3.185, 9.985, 13.884], [-7.992, 5.278, 13.899], [-5.612, 7.674, 14.404], [-6.33, 10.976, 14.543], [-4.986, 4.354, 14.58], [0.394, 5.591, 14.585], [1.001, 2.268, 14.629], [-0.272, 8.976, 14.666], [2.519, 6.138, 15.416], [-3.482, 8.203, 15.437], [-8.875, 6.814, 15.437], [-2.152, 1.552, 15.479], [-2.825, 4.899, 15.486], [-8.186, 3.482, 15.468], [-7.164, 9.002, 15.473], [-6.481, 5.798, 15.501], [-11.869, 4.323, 15.576], [-0.484, 3.714, 15.603], [-5.783, 2.409, 15.609], [-1.098, 7.04, 15.619], [1.656, 4.234, 16.439], [1.044, 7.592, 16.438], [-4.376, 6.292, 16.398], [-3.669, 2.965, 16.448], [-5.058, 9.564, 16.384], [-9.729, 4.88, 16.427], [-0.681, 1.909, 17.156], [-1.356, 5.266, 17.17], [-6.71, 3.942, 17.122], [-2.022, 8.603, 17.14], [-7.408, 7.248, 17.116], [-8.049, 10.548, 17.114], [-9.51, 6.682, 18.006], [1.858, 6.025, 18.009], [-3.483, 4.743, 18.016], [-2.807, 1.381, 18.013], [-4.154, 8.05, 18.0], [-8.832, 3.344, 17.998], [0.172, 3.85, 18.113], [-0.478, 7.205, 18.107], [-5.85, 5.869, 18.073], [-5.171, 2.533, 18.104], [-6.517, 9.164, 18.07], [-11.198, 4.482, 18.097], [-8.64, 8.63, 18.961], [2.711, 7.968, 18.966], [-2.61, 6.665, 18.974], [-1.958, 3.317, 18.974], [-3.284, 9.978, 18.965], [-7.969, 5.293, 18.958], [1.043, 2.287, 19.683], [0.387, 5.646, 19.691], [-4.96, 4.318, 19.678], [-0.275, 8.994, 19.682], [-5.628, 7.64, 19.679], [-6.3, 10.963, 19.673], [-8.849, 6.851, 20.55], [2.513, 6.189, 20.558], [-2.832, 4.856, 20.558], [-2.159, 1.516, 20.558], [-3.506, 8.186, 20.554], [-8.185, 3.504, 20.545], [-0.474, 3.708, 20.646], [-1.138, 7.056, 20.645], [-6.5, 5.702, 20.632], [-5.82, 2.372, 20.636], [-7.167, 9.036, 20.634], [-11.834, 4.361, 20.636], [1.651, 4.261, 21.516], [0.98, 7.596, 21.517], [-4.375, 6.242, 21.513], [-3.699, 2.91, 21.512], [-5.046, 9.583, 21.509], [-9.708, 4.916, 21.506], [-0.688, 1.922, 22.23], [-1.358, 5.259, 22.229], [-6.72, 3.894, 22.225], [-2.034, 8.584, 22.228], [-7.375, 7.25, 22.227], [-8.036, 10.602, 22.233], [-9.492, 6.717, 23.094], [1.866, 6.07, 23.116], [-3.481, 4.685, 23.092], [-2.819, 1.366, 23.115], [-4.157, 8.031, 23.082], [-8.847, 3.354, 23.097], [0.182, 3.869, 23.191], [-0.493, 7.191, 23.2], [-5.855, 5.821, 23.171], [-5.177, 2.493, 23.186], [-6.521, 9.189, 23.182], [-11.177, 4.536, 23.184], [-8.653, 8.661, 24.068], [2.742, 8.007, 24.064], [-2.616, 6.624, 24.056], [-1.933, 3.28, 24.062], [-3.294, 9.981, 24.054], [-7.985, 5.295, 24.045], [1.074, 2.327, 24.77], [0.412, 5.667, 24.799], [-4.975, 4.264, 24.756], [-0.289, 8.974, 24.801], [-5.666, 7.61, 24.73], [-6.352, 10.988, 24.762]]}, "structure_relaxed_in_r2scan": {"lattice_angstrom": [[4.007, 8.015, 0.0], [-12.022, 4.007, 0.0], [3.068, 2.854, 41.118]], "species": ["Ni", "Ni", "Ni", "Ni", "Ni", "Ni", "Ni", "Ni", "Ni", "Ni", "Ni", "Ni", "Si", "Si", "Si", "Si", "Si", "Si", "Si", "Si", "Si", "Si", "Si", "Si", "Ni", "Ni", "Ni", "Ni", "Ni", "Ni", "Ni", "Ni", "Ni", "Ni", "Ni", "Ni", "Se", "Se", "Se", "Se", "Se", "Se", "Se", "Zn", "Zn", "Zn", "Zn", "Zn", "Zn", "Zn", "Se", "Se", "Se", "Se", "Se", "Se", "Se", "Zn", "Zn", "Zn", "Zn", "Zn", "Zn", "Zn", "Se", "Se", "Se", "Se", "Se", "Se", "Se", "Zn", "Zn", "Zn", "Zn", "Zn", "Zn", "Zn", "Se", "Se", "Se", "Se", "Se", "Se", "Se", "Zn", "Zn", "Zn", "Zn", "Zn", "Zn", "Zn", "Se", "Se", "Se", "Se", "Se", "Se", "Se", "Zn", "Zn", "Zn", "Zn", "Zn", "Zn", "Zn", "Se", "Se", "Se", "Se", "Se", "Se", "Se", "Zn", "Zn", "Zn", "Zn", "Zn", "Zn", "Zn", "Se", "Se", "Se", "Se", "Se", "Se", "Se", "Zn", "Zn", "Zn", "Zn", "Zn", "Zn", "Zn", "Se", "Se", "Se", "Se", "Se", "Se", "Se", "Zn", "Zn", "Zn", "Zn", "Zn", "Zn", "Zn", "Se", "Se", "Se", "Se", "Se", "Se", "Se", "Ni", "Ni", "Ni", "Ni", "Ni", "Ni", "Ni", "Ni", "Ni", "Ni", "Ni", "Ni", "Si", "Si", "Si", "Si", "Si", "Si", "Si", "Si", "Si", "Si", "Si", "Si", "Ni", "Ni", "Ni", "Ni", "Ni", "Ni", "Ni", "Ni", "Ni", "Ni", "Ni", "Ni", "Si", "Si", "Si", "Si", "Si", "Si", "Si", "Si", "Si", "Si", "Si", "Si", "Ni", "Ni", "Ni", "Ni", "Ni", "Ni", "Ni", "Ni", "Ni", "Ni", "Ni", "Ni", "Si", "Si", "Si", "Si", "Si", "Si", "Si", "Si", "Si", "Si", "Si", "Si", "Ni", "Ni", "Ni", "Ni", "Ni", "Ni", "Ni", "Ni", "Ni", "Ni", "Ni", "Ni", "Si", "Si", "Si", "Si", "Si", "Si", "Si", "Si", "Si", "Si", "Si", "Si", "Ni", "Ni", "Ni", "Ni", "Ni", "Ni", "Ni", "Ni", "Ni", "Ni", "Ni", "Ni", "Si", "Si", "Si", "Si", "Si", "Si", "Si", "Si", "Si", "Si", "Si", "Si"], "cartesian_positions_angstrom": [[-6.582, 5.33, -15.546], [-1.924, 9.957, -15.549], [-7.28, 8.678, -15.487], [-11.906, 4.028, -15.468], [-1.208, 6.64, -15.457], [-0.521, 3.39, -15.448], [0.48, 8.895, -15.43], [-5.565, 10.825, -15.416], [-10.237, 6.164, -15.386], [1.129, 5.58, -15.379], [-4.889, 7.508, -15.354], [-4.222, 4.224, -15.366], [-8.116, 6.708, -14.587], [-7.427, 3.383, -14.593], [-8.77, 10.123, -14.479], [-2.738, 8.007, -14.468], [-1.382, 1.464, -14.442], [-2.131, 4.704, -14.398], [-4.5, 2.385, -13.904], [1.102, 3.812, -13.838], [-10.402, 4.347, -13.811], [-5.193, 5.74, -13.755], [0.282, 7.166, -13.78], [-5.878, 9.053, -13.76], [-2.577, 9.857, -13.15], [-7.276, 5.123, -13.142], [-7.964, 8.388, -13.012], [-0.969, 3.336, -12.948], [-8.895, 2.961, -12.99], [-1.777, 6.52, -12.971], [3.541, 7.918, -12.95], [-9.583, 6.259, -12.943], [-2.985, 1.086, -12.949], [1.773, 5.769, -12.847], [-4.273, 7.711, -12.866], [-3.749, 4.187, -12.831], [-0.228, 5.409, -11.456], [-0.073, 1.76, -11.403], [-8.142, 10.116, -11.4], [-7.867, 6.463, -11.317], [-3.819, 6.008, -11.283], [-4.006, 9.654, -11.274], [-3.86, 2.302, -11.168], [-10.004, 6.03, -10.085], [1.871, 5.946, -10.021], [-5.961, 2.022, -9.953], [-6.118, 10.043, -9.947], [-5.869, 6.043, -9.894], [-1.885, 2.008, -9.78], [-1.908, 6.032, -9.758], [-10.009, 4.048, -8.584], [1.968, 3.974, -8.545], [1.967, 7.931, -8.519], [-6.02, 4.026, -8.519], [-6.003, 8.055, -8.49], [-1.951, 8.066, -8.459], [-1.967, 4.011, -8.376], [-8.013, 11.987, -7.142], [-8.045, 8.009, -7.12], [-8.035, 4.03, -7.113], [-3.995, 8.05, -7.079], [-4.027, 4.014, -7.068], [0.047, 3.987, -7.027], [0.036, 8.017, -7.038], [0.004, 1.954, -5.669], [0.009, 6.007, -5.64], [-8.02, 6.019, -5.677], [-8.012, 10.007, -5.683], [-4.008, 2.014, -5.649], [-4.012, 6.033, -5.669], [-4.006, 10.05, -5.671], [-6.011, 10.018, -4.25], [-10.018, 6.011, -4.25], [-6.011, 2.004, -4.25], [-6.011, 6.011, -4.25], [2.004, 6.011, -4.25], [-2.004, 2.004, -4.25], [-2.004, 6.011, -4.25], [-10.018, 4.007, -2.834], [-10.018, 8.014, -2.834], [-6.011, 4.007, -2.834], [-6.011, 8.014, -2.834], [2.004, 8.014, -2.834], [-2.004, 4.007, -2.834], [-2.004, 8.014, -2.834], [-4.007, 8.014, -1.417], [-8.014, 4.007, -1.417], [0.0, 8.014, -1.417], [-4.007, 4.007, -1.417], [-8.014, 8.014, -1.417], [0.0, 0.0, -1.417], [0.0, 4.007, -1.417], [-4.007, 10.018, 0.0], [-8.014, 6.011, 0.0], [-4.007, 2.004, 0.0], [-4.007, 6.011, 0.0], [-8.014, 10.018, 0.0], [0.0, 2.004, 0.0], [0.0, 6.011, 0.0], [-2.004, 6.011, 1.417], [-2.004, 10.018, 1.417], [2.004, 6.011, 1.417], [-2.004, 2.004, 1.417], [-6.011, 6.011, 1.417], [-6.011, 10.018, 1.417], [-10.018, 6.011, 1.417], [-2.004, 8.014, 2.834], [-6.011, 4.007, 2.834], [2.004, 8.014, 2.834], [-2.004, 4.007, 2.834], [-6.011, 8.014, 2.834], [-10.018, 4.007, 2.834], [-10.018, 8.014, 2.834], [0.0, 4.007, 4.25], [0.0, 8.014, 4.25], [-8.014, 8.014, 4.25], [0.0, 0.0, 4.25], [-4.007, 4.007, 4.25], [-4.007, 8.014, 4.25], [-8.014, 4.007, 4.25], [0.02, 6.02, 5.672], [-4.013, 2.004, 5.678], [-7.998, 10.026, 5.663], [0.011, 2.004, 5.658], [-4.038, 5.996, 5.674], [-4.019, 10.018, 5.65], [-8.034, 6.005, 5.657], [-2.01, 5.994, 7.047], [-6.04, 2.004, 7.075], [-1.988, 1.998, 7.069], [-5.999, 10.031, 7.096], [-10.021, 6.01, 7.1], [-6.058, 5.959, 7.102], [2.036, 6.049, 7.098], [-6.011, 7.999, 8.455], [-2.013, 7.99, 8.465], [-9.999, 8.034, 8.475], [-1.981, 4.004, 8.482], [-10.001, 4.017, 8.541], [2.082, 8.056, 8.525], [-6.117, 3.953, 8.538], [-3.976, 7.93, 9.871], [-4.022, 3.946, 9.817], [0.022, 7.968, 9.841], [0.014, 4.036, 9.892], [-7.996, 8.123, 9.91], [-11.96, 4.028, 10.027], [-8.082, 4.063, 10.111], [-4.096, 1.964, 11.188], [-4.219, 5.919, 11.249], [-4.799, 9.801, 11.294], [0.035, 6.039, 11.295], [-7.764, 6.146, 11.375], [0.528, 2.13, 11.404], [-8.247, 10.036, 11.409], [1.85, 6.004, 12.887], [-4.045, 8.146, 12.926], [-9.554, 6.55, 12.919], [-5.92, 5.807, 12.98], [-6.57, 9.29, 12.988], [-8.722, 3.313, 13.024], [-2.804, 1.449, 13.047], [-3.456, 4.848, 13.104], [0.156, 3.77, 13.152], [-11.312, 4.541, 13.144], [-5.088, 2.541, 13.207], [-0.433, 7.194, 13.235], [-8.702, 8.53, 13.799], [-1.959, 3.377, 13.886], [-2.523, 6.723, 13.882], [2.616, 7.942, 13.888], [-3.137, 9.993, 13.868], [-7.992, 5.231, 13.908], [-5.644, 7.669, 14.418], [-6.323, 10.996, 14.544], [-5.001, 4.362, 14.596], [0.412, 5.589, 14.599], [1.025, 2.26, 14.647], [-0.268, 8.983, 14.657], [2.513, 6.148, 15.418], [-3.493, 8.22, 15.441], [-8.866, 6.804, 15.435], [-2.162, 1.551, 15.475], [-2.836, 4.907, 15.503], [-8.177, 3.45, 15.486], [-7.19, 9.015, 15.473], [-6.501, 5.782, 15.511], [-11.882, 4.328, 15.57], [-0.492, 3.699, 15.596], [-5.782, 2.393, 15.614], [-1.104, 7.034, 15.621], [1.657, 4.231, 16.434], [1.031, 7.593, 16.438], [-4.391, 6.304, 16.398], [-3.674, 2.959, 16.444], [-5.083, 9.556, 16.383], [-9.724, 4.859, 16.426], [-0.688, 1.906, 17.16], [-1.349, 5.266, 17.17], [-6.705, 3.938, 17.135], [-2.027, 8.606, 17.146], [-7.404, 7.255, 17.12], [-8.058, 10.557, 17.124], [-9.507, 6.679, 18.009], [1.853, 6.025, 18.014], [-3.485, 4.743, 18.016], [-2.812, 1.378, 18.019], [-4.163, 8.053, 18.01], [-8.832, 3.34, 18.014], [0.178, 3.848, 18.112], [-0.48, 7.209, 18.107], [-5.845, 5.878, 18.084], [-5.162, 2.539, 18.11], [-6.517, 9.175, 18.083], [-11.189, 4.488, 18.106], [-8.637, 8.63, 18.952], [2.718, 7.964, 18.962], [-2.614, 6.67, 18.967], [-1.953, 3.316, 18.968], [-3.279, 9.977, 18.966], [-7.962, 5.292, 18.956], [1.048, 2.288, 19.691], [0.387, 5.645, 19.695], [-4.96, 4.321, 19.687], [-0.276, 8.991, 19.693], [-5.629, 7.642, 19.693], [-6.297, 10.962, 19.689], [-8.851, 6.853, 20.552], [2.511, 6.189, 20.559], [-2.833, 4.858, 20.552], [-2.16, 1.517, 20.551], [-3.505, 8.191, 20.561], [-8.182, 3.509, 20.549], [-0.476, 3.704, 20.645], [-1.144, 7.052, 20.636], [-6.501, 5.703, 20.64], [-5.822, 2.373, 20.636], [-7.168, 9.035, 20.63], [-11.833, 4.359, 20.635], [1.647, 4.26, 21.502], [0.979, 7.595, 21.5], [-4.374, 6.246, 21.501], [-3.696, 2.911, 21.5], [-5.046, 9.588, 21.501], [-9.707, 4.916, 21.498], [-0.69, 1.92, 22.23], [-1.365, 5.266, 22.227], [-6.717, 3.895, 22.231], [-2.032, 8.585, 22.232], [-7.378, 7.254, 22.231], [-8.037, 10.599, 22.233], [-9.501, 6.714, 23.087], [1.864, 6.06, 23.099], [-3.492, 4.685, 23.085], [-2.818, 1.356, 23.095], [-4.16, 8.033, 23.079], [-8.844, 3.355, 23.095], [0.177, 3.875, 23.177], [-0.486, 7.197, 23.19], [-5.85, 5.829, 23.165], [-5.168, 2.498, 23.183], [-6.513, 9.189, 23.174], [-11.176, 4.533, 23.171], [-8.64, 8.654, 24.056], [2.744, 7.995, 24.05], [-2.612, 6.633, 24.043], [-1.94, 3.282, 24.038], [-3.289, 9.981, 24.056], [-7.986, 5.297, 24.045], [1.072, 2.327, 24.768], [0.42, 5.681, 24.8], [-4.978, 4.265, 24.762], [-0.26, 8.983, 24.796], [-5.659, 7.618, 24.733], [-6.339, 10.988, 24.759]]}}], "notes_on_the_results": {"notes": ["in cells 1, 2 and 3 the two interfaces together are rich in the semiconductor's anions, as the search could choose among a face's endings and add atoms; a real contact with fewer to draw on could have another barrier", "the search could add or remove atoms at the chemical potentials given, as if from a reservoir, and the interface energy includes what that gained; had the two crystals been their only source, with pure elements left over, the same cells would give 2.40 J/m², or less if those elements reacted in turn", "the calculated gap is 0.2 to 0.4 eV narrower than the measured one"]}, "run_times": ["structure search with the learned potential PET-MAD, 5 runs (216 to 275 atoms): 644 to 924 s each on 16 vCPUs (AMD EPYC, Intel Xeon).", "r²SCAN relaxation in our DFT code, 3 runs (232 to 275 atoms): 245 to 604 s each on 60 vCPUs (AMD EPYC, Intel Xeon).", "r²SCAN single point in our DFT code (232 atoms): 1,982 s on 60 vCPUs (AMD EPYC).", "r²SCAN single point in our DFT code, 2 runs (232 to 275 atoms): 317 to 487 s each on 60 vCPUs (AMD EPYC, Intel Xeon)."]}